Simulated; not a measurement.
{"fragment": "CH3CH2CH", "formula": "C3H6", "face": "HfSi(210)", "about": "Part of a network of reactions for the thermal atomic layer deposition of HfSi on itself. The slab was cut from the crystal at rev-vdW-DF2's lattice (a = 6.878, b = 3.778, c = 5.234 Å), and is 6.0 Å thick, with its lowest 42% of atoms held and Si outermost. In rev-vdW-DF2 it had the lowest surface energy of 39 endings of 9 low-index faces that aren't polar, each in its smallest cell, at chemical potentials midway between those of the film's equilibria with its two neighbouring solids. In rev-vdW-DF2's tests of this slab with Cl, CO and an adatom, a finer k-mesh than the energies' moved an energy of adsorption by up to 0.004 eV (0.2%), a wider cell (where the site was the same) by 0.009 eV (0.5%), and more held layers by 0.07 eV (4.1%), where the percentages are of those energies' mean size.", "method": "Plane-wave PAW DFT. rev-vdW-DF2 made the structures and vibrations, from starts that learned potentials proposed, and r²SCAN+rVV10, optB88-vdW and RPBE are single points on those structures. optB88-vdW is close kin to rev-vdW-DF2, so their agreement shows little, and RPBE has no dispersion, so it binds large fragments too weakly. A star marks what is adsorbed. Each fragment is alone in its cell on a clean face, where a film that grows is crowded and rough. Energies are electronic, with no zero-point energy unless they say so. The slab is Hf24Si24, with its lowest 20 atoms held, in a cell of 1.07 nm² by 22.5 Å, with a dipole correction. Its k-mesh is 2×2 shifted for structures and 3×3 for energies, which are extrapolated from a Gaussian smearing of 0.2 eV. Each energy had a search for lower electronic states. rev-vdW-DF2's also tested for a magnet, and the other methods have spin only where it found one. Free molecules and solids were relaxed in rev-vdW-DF2 too, in cells and meshes of their own, and each method has one cutoff for them and the slab. Atoms count as bonded within 1.22 times the sum of their covalent radii plus 0.1 Å, and hollows of different stacking aren't told apart. Wavenumbers are with the slab held still, so by the reduced mass the stretch of a bond to one of its atoms is too low, by up to about half where that atom is much the lighter.", "search": "The learned potential PET-MAD relaxed 112 starts, which were made by docking it at random sites. It then tried 64 changes to the lowest. Another learned potential relaxed 144 more starts. DFT relaxed 5 of the proposed structures.", "known_errors": ["Against 9 binding energies of H, O and small molecules on Ru, Rh and Ir, derived from measurements, the mean absolute error was 0.33 eV (29% of the mean size) in rev-vdW-DF2, 0.49 (43%) in r²SCAN+rVV10, 0.33 (29%) in optB88-vdW and 0.29 (25%) in RPBE. In rev-vdW-DF2, all of them were too strong. RPBE's error is mostly that of NH₃ and two alkanes, which it binds too weakly or not at all. In rev-vdW-DF2, 7 differences between them of over 0.2 eV (0.61 on average) were 25% off, and 100% had the right sign. So rev-vdW-DF2 missed our pass mark (0.2 eV and 25%, with differences under 50% off and 85% right in sign). Trends between faces are barely tested. No measured case had a halogen, a precursor or a large ligand, or was on Mo or a compound.", "A random 75 early fragments were searched again, about three times as hard and from another seed. In rev-vdW-DF2 that found a state over 0.1 eV lower (3% of a mean formation energy) in 6 of them, by at most 0.8 eV. The larger ones among them had had about 50 to 65 starts on PET-MAD, where later ones have 112."], "first_starts_that_became_something_else_on_PET-MAD": {"CH3CHCH2*": 1}, "formation_energy_eV": {"reaction": "3 CH4(g) → CH3CH2CH* + 3 H2(g)", "rev-vdW-DF2": 1.51, "r²SCAN+rVV10": 1.7, "optB88-vdW": 1.52, "RPBE": 2.66, "range": "1.15 eV, 62% of their mean size (0.19 eV without RPBE)", "signs": "agree"}, "in_rev-vdW-DF2": {"bonded": "C to 2 Hf and 1 Si; H to 1 Hf (×2); C to 1 Hf", "bonds_to_the_slab_Å": {"C1–Si(s)": [1.91], "C1–Hf(s)": [2.33, 2.42], "H2–Hf(s)": [2.28], "C3–Hf(s)": [2.63], "H5–Hf(s)": [2.15]}, "own_bonds_Å": {"C1–H2": 1.12, "C1–C3": 1.53, "C3–H4": 1.1, "C3–H5": 1.15, "C3–C6": 1.53, "C6–H7": 1.1, "C6–H8": 1.1, "C6–H9": 1.1}, "bader_charge_e": -1.18, "bader_charges_e": {"C1": -1.17, "H2": -0.0, "C3": 0.01, "H4": 0.02, "H5": -0.09, "C6": 0.03, "H7": 0.01, "H8": 0.0, "H9": 0.0}, "work_function_eV": {"clean": 4.4, "with_it": 3.94}, "d_band_centre_of_the_bonded_atoms_when_clean_eV": 1.42, "largest_move_of_a_slab_atom_Å": 0.22, "wavenumbers_cm-1": "81 94 179 233 271 312 400 603 652 744 890 1015 1037 1061 1176 1236 1292 1360 1436 1440 1523 2434 2723 2926 2941 3009 3015", "poses_and_their_eV_above_it_on_the_structures_mesh": [["C to 2 Hf and 1 Si; H to 1 Hf (×2); C to 1 Hf", 0.0], ["C to 2 Hf and 1 Si; H to 1 Hf (×2); C to 1 Hf", 0.31], ["C to 2 Hf and 1 Si; H to 1 Hf (×2); C to 1 Hf", 0.32]], "structure_Å": "C1 0.00 0.00 0.99; H2 0.90 -0.56 1.35; C3 -1.04 0.02 2.10; H4 -0.90 0.89 2.76; H5 -2.11 0.21 1.73; C6 -1.10 -1.28 2.91; H7 -1.28 -2.15 2.26; H8 -0.14 -1.43 3.44; H9 -1.90 -1.24 3.66; Hf(s) 1.02 -1.22 -0.84; Hf(s) -1.87 0.11 -0.40; Si(s) 0.40 1.63 0.07"}, "run_times": ["a search for a fragment's poses with the learned potential PET-MAD (57 atoms): 428 s on 16 vCPUs (Intel Xeon).", "relaxations with a learned potential, and not DFT (57 atoms): 16 s on one shared H100.", "rev-vdW-DF2 relaxation of a slab, 6 runs (48 to 57 atoms): 69 to 233 s each on 16 vCPUs (AMD EPYC, Intel Xeon).", "rev-vdW-DF2 single point on a slab, with a search for lower electronic states, 3 runs (48 to 57 atoms): 25 to 248 s each on 16 vCPUs (AMD EPYC, Intel Xeon).", "r²SCAN+rVV10 single point on a slab, with a search for lower electronic states, 2 runs (48 to 57 atoms): 90 to 233 s each on 16 vCPUs (AMD EPYC, Intel Xeon).", "optB88-vdW single point on a slab, with a search for lower electronic states, 2 runs (48 to 57 atoms): 50 to 80 s each on 16 vCPUs (AMD EPYC, Intel Xeon).", "RPBE single point on a slab, with a search for lower electronic states, 2 runs (48 to 57 atoms): 21 to 24 s each on 16 vCPUs (AMD EPYC).", "rev-vdW-DF2 force constants of an adsorbate by finite differences in the DFT code, 2 runs (57 atoms): 723 to 2,131 s each on 16 vCPUs (AMD EPYC, Intel Xeon)."]}